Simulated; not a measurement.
{"formula": "LiAg2NpS4", "space_group": "P2/m", "property": "Mössbauer parameters", "of": {"nucleus": "237Np"}, "method": {"name": "r²SCAN", "program": "dft", "known_error": "In our tests its isomer shifts missed 6 measured ones by 6 mm/s on average, of a range of 92."}, "notes": ["The parameters are for atoms at rest. They are calculated with harder PAW data than usual. Velocities are for the γ ray of 59.54 keV. The coupling is eQVzz, for the ground level's tabulated quadrupole moment Q of +3886 mb (Stone, IAEA, INDC(NDS)-0833, 2021).", "The isomer shift is against NpAl₂, from the density at the nucleus by a straight line that is fitted to the measured shifts of 6 sites. So few sites, of which only one is in a metal, make the known error itself unsure. The one of Np(VI) was missed by 16 mm/s when it was left out of the fit. We haven't compared this nucleus's calculated couplings with measured ones.", "Spin–orbit coupling is left out, which can move the gradients at and beside Np. In our tests it moved some heavy elements' by next to nothing, and Bi's in Bi₂Se₃ by over half.", "The gradients are those of the magnetic state, whose order, uneven filling of the orbitals or slight distortion can give a site a gradient or an asymmetry that the structure's symmetry forbids.", "The remaining notes are on the crystal's structure and ground state.", "A partly filled 5f shell has several states in r²SCAN, and a calculation can end in one that is up to 0.1 eV per atom above the lowest, with another gap and another ranking of the magnetic orders.", "The ground state's moments on neptunium are the spins alone, without the orbital moments that spin–orbit coupling brings. The real moments on neptunium, and their order, may be quite different, or they may vanish.", "r²SCAN puts the filled 5f levels of neptunium too high and the empty ones too low, which can close a gap.", "r²SCAN can give a metal moments that are too large, or that the real one lacks, and can choose the wrong order."], "caution": "The crystal's structure or ground state is in some doubt; see the notes after the results.", "values": {"sites": {"Np": {"isomer_shift_mm_per_s": -13, "quadrupole_coupling_mm_per_s": null}}}, "structure": {"cell": {"a": 6.32, "b": 4.007, "c": 6.525, "beta": 107.88}, "sites": [["Li", "1a", 0, 0, 0], ["Ag", "1e", 0.5, 0.5, 0], ["Ag", "1g", 0.5, 0, 0.5], ["Np", "1f", 0, 0.5, 0.5], ["S", "2m", 0.2384, 0, 0.7434], ["S", "2n", 0.2335, 0.5, 0.2456]], "relaxed_in": "r²SCAN", "starting_structure": "a calculated one from the Alexandria database"}, "ground_state": {"method": "r²SCAN", "program": "dft", "energy_above_hull_meV_per_atom": 77, "magnetic_order": "antiferromagnetic"}, "notes_on_the_results": {"notes": ["At Np the calculation gives a quadrupole coupling eQVzz of +43.19 mm/s, from Vzz = +22.1 at 56° to its shortest bond (to S) and η = 0.17, with Vzz in 10²¹ V/m².", "No quadrupole coupling is given as a value, since the f shell may be partly filled, and this calculation can't be relied on for which of its orbitals are filled.", "No hyperfine field is given, since at Np it usually comes mostly from the 5f electrons' orbital moment, which needs spin–orbit coupling.", "The remaining notes are on the crystal's structure and ground state.", "The ground state's bands, in r²SCAN, touch or overlap only slightly, and that functional can close a real gap."]}, "run_times": {"this_property": ["r²SCAN single point with electric field gradients, 2 runs (16 atoms, spin-polarised, 800 eV cutoff): 3.4 min (280 k-points) and 5.4 min (576 k-points) on 16 vCPUs (Intel Xeon)."]}}